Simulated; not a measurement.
{"formula": "ScTiNi2Sn2", "space_group": "R3m", "property": "relaxed structure and formation energy", "method": {"name": "r²SCAN", "program": "dft", "known_error": "On alloys and other crystals with few anions or none in our tests, it missed measured formation enthalpies by 0.05 eV per atom and volumes by 1.5% on average. Its competing phases and elements may have used any of our builds. Put on one zero, their energies agreed within 0.13 meV per atom in nine of ten, but about one magnetic run in fifty ended in another state."}, "notes": ["A learned potential took the relaxation's first steps, and DFT finished it. No distortion of lower symmetry was looked for, except any that an order of spins or orbitals brings, so the crystal may be unstable against one.", "The values with spin–orbit coupling rest on a further run, with no atom moved. All the others leave it out.", "The hull is built from a list of measured and predicted phases of these elements, in the same method. Most of those were relaxed by a learned potential and then loosely by DFT, which in a few left the potential's cell as it was.", "In our tests the cohesive energies of 22 transition metals missed by 0.4 eV per atom on average, and a compound carries its elements' errors in proportion.", "The states at the Fermi level are averaged over about 0.1 eV.", "A label such as Ni1 counts that element's sites, in the structure's order.", "Our list of phases has no other structure of this formula, so none was compared.", "The relaxed crystal is itself among the listed phases, one from the Materials Project.", "r²SCAN puts grey tin, the reference for Sn, about 0.1 eV per atom too far below white tin, the metal (against the real difference in Mehl et al., arXiv:2010.07168). So a metal's formation energy can be about 0.1 eV too high for each Sn atom, as our fit to measured intermetallics also finds, with a wide scatter. That changes its energy above the hull only where elemental Sn is a competing phase."], "values": {"formation_energy_eV_per_atom": -0.608, "energy_above_hull_meV_per_atom": 6, "cohesive_energy_eV_per_atom": 4.7, "band_gap_eV": 0.0, "states_at_fermi_level_per_eV_per_atom": 0.55, "unenhanced_sommerfeld_coefficient_mJ_per_K2_per_mol_of_atoms": 1.3, "density_g_per_cm3": 6.82, "volume_Å3_per_atom": 18.17, "magnetic_order": "none", "formation_energy_with_spin_orbit_eV_per_atom": -0.608, "band_gap_with_spin_orbit_eV": 0.0, "states_at_fermi_level_with_spin_orbit_per_eV_per_atom": 0.56, "dimensions_of_bonding": 3, "is_polar": true, "nearest_neighbours_Å": {"Ni–Sn": 2.51, "Ti–Ni": 2.56, "Sc–Ni": 2.64}, "neighbours": {"Sc": "4 Ni (3 at 2.64 and 1 at 2.66 Å) and 6 Sn (3 at 3.02 and 3 at 3.05 Å)", "Ti": "4 Ni (1 at 2.56 and 3 at 2.57 Å) and 6 Sn (3 at 2.97 and 3 at 2.99 Å)", "Ni1": "4 Sn (1 at 2.51 and 3 at 2.60 Å), 3 Ti at 2.57 Å and 1 Sc at 2.66 Å", "Ni2": "1 Ti at 2.56 Å, 4 Sn (3 at 2.59 and 1 at 2.76 Å) and 3 Sc at 2.64 Å", "Sn1": "4 Ni (1 at 2.51 and 3 at 2.59 Å), 3 Ti at 2.99 Å and 3 Sc at 3.05 Å", "Sn2": "4 Ni (3 at 2.60 and 1 at 2.76 Å), 3 Ti at 2.97 Å and 3 Sc at 3.02 Å"}, "lowest_mixture_of_other_formulas": [{"formula": "ScNiSn", "space_group": "Pnma", "share_of_atoms": 0.5, "formation_energy_eV_per_atom": -0.647, "structure_is_from": "the Materials Project"}, {"formula": "TiNiSn", "space_group": "F-43m", "share_of_atoms": 0.5, "formation_energy_eV_per_atom": -0.581, "structure_is_from": "the Materials Project"}], "energy_above_that_mixture_meV_per_atom": 6}, "structure": {"cell": {"a": 4.242, "c": 20.988}, "sites": [["Sc", "3a", 0, 0, 0], ["Ti", "3a", 0, 0, 0.4977], ["Ni", "3a", 0, 0, 0.1266], ["Ni", "3a", 0, 0, 0.6196], ["Sn", "3a", 0, 0, 0.2464], ["Sn", "3a", 0, 0, 0.7512]], "relaxed_in": "r²SCAN", "before_relaxation": {"source": "a calculated one from the Materials Project", "space_group": "R3m", "cell": {"a": 4.259, "c": 21.089}, "sites": [["Sc", "3a", 0, 0, 0], ["Ti", "3a", 0, 0, 0.4977], ["Ni", "3a", 0, 0, 0.1265], ["Ni", "3a", 0, 0, 0.6206], ["Sn", "3a", 0, 0, 0.2466], ["Sn", "3a", 0, 0, 0.7514]]}}, "notes_on_the_results": {"notes": ["The formation energy is relative to hcp Sc (ferromagnetic in r²SCAN, unlike the real metal; the moments lower that metal by about 40 meV per Sc atom), ω-Ti (lower in r²SCAN than its usual form), ferromagnetic fcc Ni and grey Sn.", "No lower state came from starting with parallel or opposed spins."]}, "run_times": {"relaxation_and_ground_state": ["r²SCAN single point, 10 runs: from 5 s (6 atoms, 392 k-points, light settings) to 50 s (12 atoms, 196 k-points, spin-polarised, light settings) on 4 vCPUs (AMD EPYC), summing to 2.8 min.", "r²SCAN relaxation (6 atoms, 392 k-points, 5 steps): 14 s on 4 vCPUs (AMD EPYC).", "r²SCAN single point with band energies (6 atoms, 500 k-points, bands at 213 k-points): 17 s on 4 vCPUs (AMD EPYC).", "r²SCAN single point with density of states (6 atoms, 196 k-points, 1,568-point k-mesh for the density of states): 11 s on 4 vCPUs (AMD EPYC).", "r²SCAN+SOC single point with density of states (6 atoms, 196 k-points, 1,568-point k-mesh for the density of states): 53 s on 4 vCPUs (Intel Xeon 6975P-C).", "Together these used 17 vCPU-minutes."]}}